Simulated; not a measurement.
{"formula": "Ti2GeSi", "space_group": "P2_1/m", "property": "electron–phonon coupling and superconductivity", "method": {"name": "Harmonic phonons and their coupling to the electrons by linear response in r²SCAN, without spin–orbit coupling, and then the isotropic Eliashberg equations, with an assumed μ* of 0.13, the conventional value (arXiv:cond-mat/9604124), which we take at the phonons' root mean square energy", "program": "dft", "known_error": "In our tests on 39 superconductors it gave 0.3 to 5.5 times the measured transition temperature, and typically 1.3 times, on 20 its λ was typically 1.5 times the value inferred from experiment, and a few metals that hardly superconduct, or don't, got transitions of up to 12 K."}, "notes": ["The mesh of phonons stands for a supercell 11 Å wide. The electrons' smearing of 0.4 eV, with which the phonons were calculated, can hide a weak charge-density wave.", "A transition temperature of zero means that none was found down to 0.1 K."], "caution": "Some of these results are doubtful; see the notes after them.", "structure": {"cell": {"a": 5.04, "b": 3.675, "c": 6.623, "beta": 90.23}, "sites": [["Ti", "2e", 0.126, 0.25, 0.1672], ["Ti", "2e", 0.3637, 0.25, 0.6872], ["Ge", "2e", 0.8379, 0.25, 0.5505], ["Si", "2e", 0.6421, 0.25, 0.043]], "relaxed_in": "r²SCAN", "starting_structure": "an ordered model of a disordered alloy, made by putting other elements into a structure from the Materials Project or the Crystallography Open Database and relaxing it with the learned potential PET-OMat"}, "values": {"electron_phonon_coupling_lambda": 0.12, "lambda_by_the_element_that_moves": {"Ti": 0.07, "Ge": 0.03, "Si": 0.02}, "three_lowest_branches_share_of_lambda_percent": 15, "most_strongly_coupled_share_of_the_zone_that_gives_half_of_lambda_percent": 33, "superconducting_temperature_K": 0.0, "superconducting_temperature_at_other_mu_star_K": {"0.10": 0, "0.16": 0}, "superconducting_temperature_anisotropic_K": 0.0, "sommerfeld_coefficient_with_phonon_enhancement_mJ_per_K2_per_mol_of_formula_units": 2.4, "states_of_both_spins_at_fermi_level_per_eV_per_atom": 0.23, "plasma_energy_eV": 2.2, "root_mean_square_fermi_speed_1e6_m_per_s": 0.36, "coupling_weighted_logarithmic_mean_phonon_energy_meV": 26, "coupling_weighted_root_mean_square_phonon_energy_meV": 30, "lambda_times_mean_square_phonon_energy_meV2": 110, "phonon_energy_below_which_half_of_lambda_lies_meV": 28, "highest_phonon_energy_meV": 57}, "ground_state": {"method": "r²SCAN", "program": "dft", "energy_above_hull_meV_per_atom": 15, "magnetic_order": "none"}, "notes_on_the_results": {"notes": ["The density of states is averaged over much less than 0.1 eV, and a mean over that range differs from it.", "With an eighth of the points on the mesh for the Fermi surface, λ comes out 8% lower. That is usually mostly the coarser mesh's own error, and no error bar. The full mesh's density of states is within 3% of the converged one. The phonons' own mesh wasn't refined. The phonons were calculated directly at only some of the wavevectors that would double the primitive cell, so an instability there could be missed. They are only interpolated at q = (0, 0, 0.5), q = (0, 0.5, 0), q = (0, 0.5, 0.5), q = (0.5, 0, −0.5), q = (0.5, 0.5, 0) and q = (0.5, 0.5, −0.5) in the reciprocal axes of the cell that is given."]}, "run_times": {"this_property": ["r²SCAN single point (8 atoms, 72 k-points): 5 s on 4 vCPUs (AMD EPYC).", "r²SCAN single point (8 atoms, 700 k-points): 7 s on 16 vCPUs (AMD EPYC).", "r²SCAN relaxation (8 atoms, 280 k-points, 3 steps): 8 s on 16 vCPUs (AMD EPYC).", "r²SCAN DFPT electron–phonon coupling with its ground state, Boltzmann resistivity and Eliashberg equations (8 atoms, 324 k-points, 12-point q-mesh, 6,144-point fine k- and q-mesh): 68 min on 60 vCPUs (Intel Xeon).", "Together these used 68 vCPU-hours."]}}